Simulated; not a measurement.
{"formula": "CuNpI6", "space_group": "C2/m", "property": "Mössbauer parameters", "of": {"nucleus": "237Np"}, "method": {"name": "r²SCAN+rVV10", "program": "dft", "known_error": "In our tests its isomer shifts missed 6 measured ones by 6 mm/s on average, of a range of 92."}, "notes": ["The parameters are for atoms at rest. They are calculated with harder PAW data than usual. Velocities are for the γ ray of 59.54 keV. They are calculated without the U, on the structure and in the magnetic order that r²SCAN+U+rVV10 gave. The coupling is eQVzz, for the ground level's tabulated quadrupole moment Q of +3886 mb (Stone, IAEA, INDC(NDS)-0833, 2021).", "The isomer shift is against NpAl₂, from the density at the nucleus by a straight line that is fitted to the measured shifts of 6 sites. So few sites, of which only one is in a metal, make the known error itself unsure. The one of Np(VI) was missed by 16 mm/s when it was left out of the fit. We haven't compared this nucleus's calculated couplings with measured ones.", "Spin–orbit coupling is left out, which can move the gradients at and beside Np and I. In our tests it moved some heavy elements' by next to nothing, and Bi's in Bi₂Se₃ by over half.", "The gradients are those of the magnetic state, whose order, uneven filling of the orbitals or slight distortion can give a site a gradient or an asymmetry that the structure's symmetry forbids.", "The remaining notes are on the crystal's structure and ground state.", "A partly filled 5f shell has several states in r²SCAN, and a calculation can end in one that is up to 0.1 eV per atom above the lowest, with another gap and another ranking of the magnetic orders.", "The ground state's moments on neptunium are the spins alone, without the orbital moments that spin–orbit coupling brings. The real moments on neptunium, and their order, may be quite different, or they may vanish.", "r²SCAN puts the filled 5f levels of neptunium too high and the empty ones too low, so the real gap may be much wider than r²SCAN's, as it was by 1.5 to 2 eV in our tests of three dioxides.", "The ground state leaves out spin–orbit coupling, which may narrow its gap.", "r²SCAN+U+rVV10 can choose the wrong magnetic order, or give one to a crystal that really has none."], "caution": "The crystal's structure or ground state is in some doubt; see the notes after the results.", "values": {"sites": {"Np": {"isomer_shift_mm_per_s": 2, "quadrupole_coupling_mm_per_s": null}}}, "structure": {"cell": {"a": 7.386, "b": 12.168, "c": 7.425, "beta": 112.71}, "sites": [["Cu", "2a", 0, 0, 0], ["Np", "2d", 0, 0.5, 0.5], ["I", "4i", 0.2667, 0, 0.7404], ["I", "8j", 0.217, 0.1623, 0.227]], "relaxed_in": "r²SCAN+U+rVV10 (U = 3 eV on Cu)", "starting_structure": "a guess, made by putting other elements into a known structure and scaling its cell"}, "ground_state": {"method": "r²SCAN+U+rVV10", "program": "dft", "energy_above_hull_meV_per_atom": 85, "magnetic_order": "ferrimagnetic", "kind_of_order_is_decided_in_this_method": false}, "notes_on_the_results": {"notes": ["At Np the calculation gives a quadrupole coupling eQVzz of +38.61 mm/s, from Vzz = +19.7 along b and η = 0.71, with Vzz in 10²¹ V/m².", "No quadrupole coupling is given as a value, since the f shell may be partly filled, and this calculation can't be relied on for which of its orbitals are filled.", "No hyperfine field is given, since at Np it usually comes mostly from the 5f electrons' orbital moment, which needs spin–orbit coupling.", "The remaining notes are on the crystal's structure and ground state.", "The magnetic order is undecided, since the states that were compared may fill their orbitals differently.", "The electrons with a U may settle in several states, and this is the lowest that a search found in this cell."]}, "run_times": {"this_property": ["r²SCAN+rVV10 single point (8 atoms, 36 k-points, spin-polarised): 2.2 min on 4 vCPUs (Intel Xeon).", "r²SCAN+rVV10 single point (8 atoms, 288 k-points, spin-polarised): 2.0 min on 16 vCPUs (Intel Xeon).", "r²SCAN+rVV10 single point with electric field gradients (8 atoms, 1,440 k-points, spin-polarised, 800 eV cutoff): 10 min on 32 vCPUs (Intel Xeon).", "r²SCAN+rVV10 single point with electric field gradients (8 atoms, 648 k-points, spin-polarised, 800 eV cutoff): 9.9 min on 16 vCPUs (Intel Xeon).", "Together these used 8.8 vCPU-hours."]}}